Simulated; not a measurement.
{"material": "amorphous Ge₄₈Te₅₂", "family": "infrared chalcogenide glasses", "design": {"base": "Ge", "second": "Te", "second_percent": 52, "third": null, "third_percent": 0, "fourth": null, "fourth_percent": 0}, "nominal_atomic_percent": {"Ge": 48.0, "Te": 52.0}, "method": "One cell of this glass, which learned potentials quenched from the melt and DFT then relaxed. One cell's values scatter about the glass's. The melts were cooled under a load, which was chosen to bring six trial glasses near their measured densities. So fast a quench leaves more disorder than a real glass has, and the composition may really crystallise or unmix. VASP then calculated the cells in r²SCAN+rVV10 at one k-point, without spin. A cell counts as relaxed if no force is over 0.15 eV/Å. A learned potential proposes how the ions follow a strain or a field, and directions in which it slides are pinned. That can leave one cell's modulus a fifth too high. The moduli are Voigt's averages, an upper bound. Neighbours are counted within 0.4 Å of the sum of their covalent radii but not across four-membered rings, and their means are over the atoms. The mean bond length averages each kind of bond's median. The formation energy is from the elements' crystals and molecules, whose runs had their own cutoff and k-meshes, with no correction. The electrons' responses are plain r²SCAN's. The spectrum is of independent electrons on a finer mesh, with the empty bands raised by HSE06's shift. Tauc's line is fitted where α is 100,000 to 400,000 per cm. The index is at 1550 nm, from that spectrum alone. The index leaves out the defects' absorption, below the Tauc gap or under 0.25 eV in r²SCAN. A nearly gapless cell's index can be a fifth from the others'.", "check_against_measurements": {"summary": "Against measurements on chalcogenide films and glasses, this method's mean error, and its root-mean-square error in a change, were: density 3% low and 4% (32 cases, and 1 with no value); Young's modulus 14% low and 20% (32 cases); index 7% high and 11% (18 cases); dielectric constant κ 4% high and 24% (8 cases, and 2 with no value); Tauc gap 22% low and 29% (27 cases). Over amorphous materials of all sorts, they were 1% high and 2% for 50 bond lengths, and 1% high and 13% for 53 coordination numbers. Between like materials the Tauc gap did no better than predicting no change. There were too few cases to judge dielectric constant κ. No formation energy or thermal conductivity was compared.", "properties": {"density": {"bar": "met", "least_change_taken_as_resolved": "10%"}, "Young's modulus": {"bar": "missed, with an error in a change of 20%, against a bar of 13% and 44% for predicting no change", "least_change_taken_as_resolved": "22%"}, "refractive index": {"bar": "missed, with an error in a change of 11%, against a bar of 3.5% and 22% for predicting no change", "least_change_taken_as_resolved": "13%"}, "mean bond length": {"bar": "missed, with an error in a change of 2.7% among films, against a bar of 2% and 22% for predicting no change", "least_change_taken_as_resolved": "4%"}, "mean coordination number": {"bar": "missed, with an error in a change of 13% (15% among films), against a bar of 10% and 69% for predicting no change", "least_change_taken_as_resolved": "17%"}}, "failed": {"Tauc gap, between like materials": "an error in a change of 29%, against a bar of 9% and 24% for predicting no change"}}, "atoms_in_the_cell": {"Ge": 48, "Te": 52}, "density_g_per_cm3": 5.719, "youngs_modulus_gpa": 36.37, "mean_coordination": 3.0, "mean_bond_length_angstrom": 2.735, "formation_energy_ev_per_atom": 0.057, "bulk_modulus_gpa": 26.043, "shear_modulus_gpa": 14.35, "failures": [], "structure_from_the_learned_potential": {"cubic_cell_side_angstrom": 14.3, "positions_angstrom": {"Ge": [[14.192, 11.92, 1.884], [3.481, 4.916, 4.284], [11.909, 7.22, 9.911], [4.126, 0.493, 0.217], [2.839, 8.631, 9.797], [12.051, 12.928, 3.194], [6.054, 7.758, 4.259], [11.198, 11.471, 12.989], [1.326, 5.34, 1.988], [9.877, 12.065, 2.446], [4.462, 2.691, 11.578], [8.516, 13.679, 1.026], [11.776, 5.905, 1.081], [0.042, 8.926, 12.589], [11.068, 0.769, 4.049], [8.044, 5.278, 8.072], [3.488, 6.644, 11.312], [13.225, 12.16, 8.528], [7.589, 5.05, 12.032], [5.508, 12.988, 7.584], [6.938, 3.471, 4.517], [4.935, 2.597, 7.758], [11.727, 4.449, 12.642], [5.115, 11.198, 0.392], [2.887, 9.499, 5.775], [9.216, 7.772, 1.929], [9.751, 1.292, 12.073], [9.388, 11.705, 8.884], [11.349, 2.987, 8.924], [6.356, 9.094, 11.724], [5.752, 12.988, 11.679], [3.434, 13.14, 5.864], [10.39, 0.208, 6.374], [1.709, 8.746, 3.735], [5.936, 7.223, 0.428], [8.434, 1.526, 7.266], [3.234, 12.924, 3.356], [6.111, 8.874, 8.038], [12.157, 8.095, 4.5], [13.546, 9.316, 2.823], [6.105, 3.278, 1.257], [9.752, 8.647, 4.27], [14.215, 0.233, 4.965], [1.736, 0.942, 8.875], [1.007, 3.103, 10.034], [10.11, 12.089, 6.493], [14.19, 6.501, 9.119], [1.309, 4.266, 13.85]], "Te": [[10.891, 9.909, 1.323], [12.96, 2.489, 4.281], [6.938, 9.279, 2.095], [11.597, 5.658, 3.774], [9.227, 3.766, 5.962], [8.159, 7.515, 5.957], [0.904, 13.108, 10.041], [3.489, 6.993, 2.57], [2.034, 1.927, 12.674], [5.561, 13.375, 2.247], [10.051, 5.313, 10.016], [4.272, 0.409, 9.454], [8.543, 11.129, 4.606], [7.239, 5.391, 2.576], [13.582, 8.135, 6.707], [11.098, 8.781, 8.001], [7.231, 2.916, 9.328], [5.251, 10.394, 5.352], [3.727, 2.926, 2.65], [0.412, 9.572, 9.924], [9.001, 1.499, 2.71], [8.199, 7.428, 13.199], [12.362, 11.412, 5.35], [11.292, 12.63, 10.396], [5.35, 5.084, 6.097], [12.689, 0.429, 7.58], [13.884, 11.783, 13.472], [6.406, 0.629, 5.823], [4.059, 8.689, 13.327], [2.99, 7.508, 7.42], [11.692, 8.41, 12.223], [3.285, 4.362, 9.363], [9.358, 3.502, 13.684], [2.544, 10.686, 2.102], [4.596, 10.58, 9.699], [7.736, 13.605, 9.408], [0.949, 5.138, 4.754], [6.398, 0.997, 12.998], [14.054, 7.41, 1.032], [13.156, 3.477, 0.517], [8.475, 9.381, 9.556], [5.065, 4.707, 13.464], [7.41, 11.373, 13.147], [1.459, 11.529, 6.449], [0.681, 6.005, 11.809], [12.311, 2.11, 11.289], [10.878, 14.101, 14.09], [3.347, 12.606, 13.108], [2.158, 1.245, 6.196], [6.084, 6.736, 9.889], [1.3, 0.039, 2.263], [13.625, 4.087, 7.984]]}}, "structure_relaxed_by_dft": {"cubic_cell_side_angstrom": 14.324, "positions_angstrom": {"Ge": [[14.251, 11.984, 1.802], [3.648, 4.806, 4.192], [11.877, 7.32, 9.899], [3.83, 0.371, 0.219], [2.933, 8.668, 9.845], [12.167, 12.995, 3.178], [5.894, 7.908, 4.416], [11.122, 11.55, 12.881], [1.197, 5.153, 2.135], [9.974, 12.1, 2.329], [4.494, 2.684, 11.581], [8.611, 13.696, 0.841], [11.804, 5.797, 0.894], [0.138, 8.907, 12.628], [11.128, 0.868, 3.96], [7.978, 5.272, 8.02], [3.549, 6.701, 11.395], [13.275, 12.249, 8.533], [7.639, 5.099, 12.038], [5.576, 13.148, 7.691], [6.989, 3.442, 4.65], [5.097, 2.62, 7.88], [11.766, 4.412, 12.619], [5.011, 11.161, 0.5], [2.829, 9.475, 5.787], [9.208, 7.651, 2.057], [9.758, 1.348, 11.986], [9.418, 11.762, 8.822], [11.331, 3.105, 8.892], [6.354, 9.116, 11.78], [5.74, 12.984, 11.772], [3.442, 13.115, 5.898], [10.415, 0.216, 6.273], [1.598, 8.55, 3.785], [5.962, 7.159, 0.489], [8.613, 1.559, 7.461], [3.17, 12.94, 3.361], [6.267, 8.987, 8.118], [12.076, 8.091, 4.435], [13.313, 9.342, 2.659], [6.152, 3.162, 1.116], [9.667, 8.757, 4.308], [14.226, 0.294, 4.959], [1.699, 0.964, 8.873], [1.006, 3.227, 9.998], [10.148, 12.101, 6.383], [14.153, 6.648, 9.157], [1.294, 4.206, 13.879]], "Te": [[10.825, 9.818, 1.202], [13.021, 2.624, 4.299], [6.84, 9.191, 2.174], [11.278, 5.742, 3.592], [9.278, 3.806, 6.047], [8.092, 7.635, 6.013], [0.779, 13.248, 10.245], [3.463, 6.849, 2.497], [2.012, 1.901, 12.592], [5.509, 13.318, 2.192], [10.055, 5.404, 9.993], [4.223, 0.449, 9.553], [8.53, 11.277, 4.429], [7.252, 5.181, 2.558], [13.588, 8.099, 6.644], [11.131, 8.902, 7.968], [7.287, 3.035, 9.601], [5.198, 10.453, 5.343], [4.015, 2.633, 2.779], [0.513, 9.671, 9.974], [8.961, 1.451, 2.66], [8.22, 7.458, 13.295], [12.457, 11.418, 5.295], [11.285, 12.81, 10.33], [5.401, 5.049, 6.172], [12.776, 0.439, 7.44], [13.861, 11.718, 13.428], [6.54, 0.676, 5.906], [4.066, 8.624, 13.393], [2.975, 7.498, 7.481], [11.786, 8.413, 12.261], [3.371, 4.32, 9.343], [9.346, 3.545, 13.681], [2.41, 10.624, 2.162], [4.691, 10.66, 9.797], [7.675, 13.567, 9.562], [1.162, 5.012, 4.934], [6.33, 0.946, 13.108], [14.107, 7.267, 1.064], [13.149, 3.37, 0.499], [8.581, 9.467, 9.704], [5.055, 4.714, 13.46], [7.344, 11.399, 13.3], [1.456, 11.546, 6.592], [0.696, 5.88, 11.752], [12.343, 2.122, 11.185], [10.971, 14.208, 13.974], [3.307, 12.458, 13.074], [2.202, 1.233, 6.212], [6.081, 6.882, 9.978], [1.327, 0.085, 2.054], [13.61, 4.261, 7.956]]}}, "run_times": ["melt and quench on a learned NEP in LAMMPS, and an anneal on PET-MAD-S 1.6, 6 runs (100 atoms): 941 to 1,327 s each on 4 vCPUs (AMD EPYC).", "r²SCAN+rVV10 relaxation in VASP, 6 runs (100 atoms): 677 to 1,501 s each on 16 vCPUs (AMD EPYC, Intel Xeon).", "r²SCAN response to a field in VASP (100 atoms): 2,201 s on 16 vCPUs (AMD EPYC).", "r²SCAN+rVV10 force constants in VASP (100 atoms): 415 s on 16 vCPUs (AMD EPYC).", "r²SCAN+rVV10 elastic constants in VASP, 6 runs (100 atoms): 776 to 1,360 s each on 16 vCPUs (AMD EPYC, Intel Xeon).", "HSE06 levels in VASP, 4 runs (100 atoms): 151 to 195 s each on 16 vCPUs (AMD EPYC, Intel Xeon).", "r²SCAN optical spectrum in VASP, 4 runs (100 atoms): 371 to 594 s each on 16 vCPUs (AMD EPYC, Intel Xeon).", "r²SCAN response to a field in VASP, with no result, 3 runs: 56 to 70 s each on 16 vCPUs (AMD EPYC, Intel Xeon)."]}